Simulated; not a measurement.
{"formula": "Sc2Cu2Zn15", "space_group": "R-3m", "property": "relaxed structure and formation energy", "method": {"name": "r²SCAN", "program": "dft", "known_error": "On alloys and other crystals with few anions or none in our tests, it missed measured formation enthalpies by 0.05 eV per atom and volumes by 1.5% on average. Its competing phases and elements may have used any of our builds. Put on one zero, their energies agreed within 0.13 meV per atom in nine of ten, but about one magnetic run in fifty ended in another state."}, "notes": ["A learned potential took the relaxation's first steps, and DFT finished it. No distortion of lower symmetry was looked for, except any that an order of spins or orbitals brings, so the crystal may be unstable against one.", "The hull is built from a list of measured and predicted phases of these elements, in the same method. Most of those were relaxed by a learned potential and then loosely by DFT, which in a few left the potential's cell as it was.", "In our tests the cohesive energies of 22 transition metals missed by 0.4 eV per atom on average, and a compound carries its elements' errors in proportion.", "The states at the Fermi level are averaged over about 0.1 eV.", "A label such as Zn1 counts that element's sites, in the structure's order.", "The formation energy is relative to hcp Sc (ferromagnetic in r²SCAN, unlike the real metal; the moments lower that metal by about 40 meV per Sc atom), fcc Cu and hcp Zn.", "Our list of phases has no other structure of this formula, so none was compared."], "values": {"formation_energy_eV_per_atom": -0.2, "energy_above_hull_meV_per_atom": 21, "cohesive_energy_eV_per_atom": 2.2, "band_gap_eV": 0.0, "states_at_fermi_level_per_eV_per_atom": 0.36, "unenhanced_sommerfeld_coefficient_mJ_per_K2_per_mol_of_atoms": 0.85, "density_g_per_cm3": 7.16, "volume_Å3_per_atom": 14.61, "magnetic_order": "none", "dimensions_of_bonding": 3, "is_polar": false, "nearest_neighbours_Å": {"Zn–Zn": 2.48, "Cu–Cu": 2.58, "Sc–Cu": 2.96}, "neighbours": {"Sc": "1 Cu at 2.96 Å and 18 Zn at 3.07 to 3.39 Å", "Cu": "1 Cu at 2.58 Å, 12 Zn (3 at 2.64, 3 at 2.76 and 6 at 2.87 Å) and 1 Sc at 2.96 Å", "Zn1": "8 Zn (4 at 2.50 and 4 at 2.54 Å), 2 Cu at 2.64 Å and 2 Sc at 3.28 Å [icosahedron]", "Zn2": "8 Zn at 2.50 to 2.68 Å, 2 Cu at 2.87 Å and 2 Sc at 3.07 Å [distorted icosahedron]", "Zn3": "8 Zn at 2.48 to 2.68 Å, 1 Cu at 2.76 Å and 3 Sc (1 at 3.13, 1 at 3.20 and 1 at 3.39 Å)"}, "lowest_mixture_of_other_formulas": [{"formula": "Sc3Zn17", "space_group": "Im-3", "share_of_atoms": 0.644, "formation_energy_eV_per_atom": -0.263, "structure_is_from": "the Materials Project"}, {"formula": "Cu5Zn8", "space_group": "I-43m", "share_of_atoms": 0.274, "formation_energy_eV_per_atom": -0.126, "structure_is_from": "the Materials Project"}, {"formula": "Sc2Zn17", "space_group": "R-3m", "share_of_atoms": 0.082, "formation_energy_eV_per_atom": -0.212, "structure_is_by_analogy": true}], "energy_above_that_mixture_meV_per_atom": 21}, "structure": {"cell": {"a": 8.668, "c": 12.803}, "sites": [["Sc", "6c", 0, 0, 0.3323], ["Cu", "6c", 0, 0, 0.1008], ["Zn", "9d", 0.5, 0, 0.5], ["Zn", "18f", 0.2955, 0, 0], ["Zn", "18h", 0.1631, 0.8369, 0.4842]], "relaxed_in": "r²SCAN", "before_relaxation": {"source": "a calculated one from the Alexandria database", "space_group": "R-3m", "cell": {"a": 8.795, "c": 13.016}, "sites": [["Sc", "6c", 0, 0, 0.3317], ["Cu", "6c", 0, 0, 0.1011], ["Zn", "9d", 0.5, 0, 0.5], ["Zn", "18f", 0.2964, 0, 0], ["Zn", "18h", 0.1626, 0.8374, 0.4831]]}}, "notes_on_the_results": {"notes": ["No lower state came from starting with parallel or opposed spins."]}, "run_times": {"relaxation_and_ground_state": ["The learned potential PET-MAD, first guess at the structure, which DFT may not use (19 atoms): 10 s on 4 vCPUs (AMD EPYC).", "r²SCAN single point, 7 runs (19 atoms): from 15 s (112 k-points, light settings) to 43 s (112 k-points, spin-polarised, light settings) on 4 vCPUs, summing to 3.0 min.", "r²SCAN single point, 5 runs: from 18 s (38 atoms, 4×4×4 k-mesh, spin-polarised, light settings) to 49 s (38 atoms, 64 k-points, spin-polarised, light settings) on 16 vCPUs, summing to 2.4 min.", "r²SCAN relaxation (19 atoms, 175 k-points, 4 steps): 14 s on 16 vCPUs (AMD EPYC).", "r²SCAN single point with band energies (19 atoms, 175 k-points, bands at 98 k-points): 17 s on 16 vCPUs (AMD EPYC).", "Together these used 59 vCPU-minutes."]}}